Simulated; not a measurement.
{"formula": "Si2Se3S", "space_group": "Cm", "property": "surface energy and band edges", "of": {"face": "(1 0 -1)", "terminations": ["Se, with S at 0.13 Å beneath it as cut", "2 Se, with 2 Si at 1.28 Å beneath it as cut"]}, "method": {"name": "r²SCAN+rVV10 on a slab", "program": "dft"}, "notes": ["The cut breaks no bond between nearest neighbours.", "The slab's two sides differ, so its energy and stress are their means, and any pair of numbers is in the order of the terminations.", "The slab is bare and stoichiometric. A learned potential (PET-OMat) chose its cut.", "The remaining notes are on the crystal's structure and ground state.", "The gap in r²SCAN+rVV10 is typically 20 to 30% too narrow, by our tests."], "caution": "Some of these results are doubtful; see the notes after them.", "values": {"mean_surface_energy_J_per_m2": null, "ionisation_energy_eV": null, "electron_affinity_eV": null}, "structure": {"cell": {"a": 11.293, "b": 5.759, "c": 5.856, "beta": 121.02}, "sites": [["Si", "4b", 0, 0.2467, 0], ["Se", "2a", 0.1249, 0, 0.3472], ["Se", "2a", 0.3727, 0, 0.0863], ["Se", "2a", 0.6225, 0, 0.9012], ["S", "2a", 0.8865, 0, 0.6876]], "relaxed_in": "r²SCAN+rVV10", "starting_structure": "a calculated one from the Open Quantum Materials Database", "slab": {"atoms": 42, "thickness_A": 20.5, "surface_cell": {"a": 5.76, "b": 9.68, "gamma": 90.0}}}, "ground_state": {"method": "r²SCAN+rVV10", "program": "dft", "energy_above_hull_meV_per_atom": 17, "magnetic_order": "none"}, "notes_on_the_results": {"notes": ["As cut, the slab has an electric field inside, from a polar cut or from charge that passes between its sides, and it wasn't relaxed. Another termination of this face needn't have one. Such a field tilts a slab's levels, and makes its energy depend on its thickness. So its figures are unreliable, and none is given as a value."], "on_the_method": {"known_error": "None applies, since it gives no value."}}, "run_times": {"this_property": ["The learned potential PET-OMat, first guess at the structure, which DFT may not use (6 atoms): 17 s on 4 vCPUs (Intel Xeon).", "The learned potential PET-OMat, screening and relaxations of candidate slabs, 4 runs (at most 128 atoms): from 28 s (1 face) to 3.1 min (14 faces) on 16 vCPUs, summing to 5.0 min.", "r²SCAN+rVV10 single point, 6 runs (cell with vacuum): from 14 s (24 atoms, 16 k-points) to 29 s (42 atoms, 12 k-points) on 16 vCPUs (AMD EPYC), summing to 2.0 min.", "r²SCAN+rVV10 single point, 8 runs: from 13 s (6 atoms, 80 k-points) to 33 s (18 atoms, 16 k-points, cell with vacuum) on 4 vCPUs (AMD EPYC), summing to 2.6 min.", "r²SCAN+rVV10 relaxation in a fixed cell, 4 runs (9 k-points, cell with vacuum): from 15 s (18 atoms, 5 steps) to 20 s (30 atoms, 2 steps) on 16 vCPUs (AMD EPYC), summing to 71 s.", "r²SCAN+rVV10 single point with band energies, 2 runs (16 k-points, cell with vacuum): 40 s (24 atoms, bands at 26 k-points) and 56 s (30 atoms, bands at 28 k-points) on 16 vCPUs (AMD EPYC).", "r²SCAN+rVV10 single point with band energies, 2 runs (6 atoms, bands at 1 k-point): 8 s (60 k-points) and 8 s (48 k-points) on 4 vCPUs (AMD EPYC).", "HSE06 single point with band energies (6 atoms, 60 k-points, bands at 3 k-points): 17 s on 16 vCPUs (AMD EPYC).", "HSE06 single point, 2 runs (18 atoms, 9 k-points, cell with vacuum): 2.6 to 5.2 min each on 16 vCPUs (AMD EPYC).", "Together these used 5.0 vCPU-hours.", "These runs were for 4 cuts of its faces together."]}}